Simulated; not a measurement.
{"formula": "CdF2", "space_group": "Fm-3m", "property": "the optical frequencies, with the atoms that move in each", "method": {"name": "lattice dynamics at Γ, starting from the crystal as relaxed in r²SCAN+D4", "program": "our DFT code", "run_in": "r²SCAN+D4", "as_run": ["Our DFT code calculated the vibrations at Γ from displacements in r²SCAN+D4, for the relaxed crystal."], "in_general": "The harmonic frequencies at the zone centre of the primitive cell are calculated in the ground state's own method and magnetic order, for a metal or an insulator. They leave out the longitudinal shift, anharmonicity and the rest of the zone, so they can't show that a crystal is stable. Against 15 or more crystals' measurements, r²SCAN's and HSE06's highest frequency was typically 2 or 3% off, more if soft. Our DFT code gives the force constants, or VASP the forces on displaced atoms, from which our own scripts take them. The scripts impose the crystal's symmetry and the acoustic sum rule, and find the modes."}, "notes": ["Our DFT code calculated the vibrations at Γ from displacements in r²SCAN+D4, for the relaxed crystal."], "values": {"lowest_optical_vibration_at_Γ_in_cm⁻¹": 229, "highest_vibration_at_Γ_without_the_longitudinal_shift_in_cm⁻¹": 317}, "structure": {"cell": {"a": 5.376}, "sites": [["Cd", "4a", 0, 0, 0], ["F", "8c", 0.25, 0.25, 0.25]], "relaxed_in": "r²SCAN+D4", "starting_structure": "a measured one from the Crystallography Open Database"}, "notes_on_the_results": {"notes": ["Optical vibrations at Γ in cm⁻¹, each with the element that has the largest share of its kinetic energy: 229 (×3, 75% F), 317 (×3, 100% F). In a polar crystal these are the transverse frequencies.", "Each element's frequency in cm⁻¹, if one of its atoms moved in every primitive cell, all in step, with the other atoms held, as a root mean square over sites and directions: Cd 115 and F 264. That leaves out the forces between an atom and its own copies, the nearest 3.8 Å away, so an atom that moved alone could be far faster. The root mean square of all the frequencies at Γ, with the three acoustic ones as zero, is 225 cm⁻¹."]}, "run_times": {"this_calculation": ["Our DFT code, r²SCAN+D4 finite-difference Γ-point phonons with their ground state (3 atoms, 6×6×6 k-mesh): 18 s on 4 vCPUs (Intel Xeon)."]}}